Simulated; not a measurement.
{"formula": "EuAgP4O12", "space_group": "P2_1/c", "property": "magnetic ground state among collinear orders", "method": {"name": "r²SCAN", "program": "dft", "known_error": "On compounds whose moments are Eu's in our tests, it told rightly whether a magnet has a net moment or is an antiferromagnet in 40 of 65, gave a net moment to 25 of the 51 antiferromagnets, and gave moments to all 6 that have no magnetic order. Its competing phases and elements may have used any of our builds. Put on one zero, their energies agreed within 0.13 meV per atom in nine of ten, but about one magnetic run in fifty ended in another state."}, "notes": ["The moments are spins alone, and a site's is that within a sphere whose radius is about 0.4 of its atom's shortest bond.", "r²SCAN puts Eu's filled 4f levels too high, which narrows the gap of a compound of divalent Eu or closes it, and its volume can be 5% too small. It also binds trivalent Eu too weakly, by about 0.6 eV for each Eu atom beyond its usual error, in our test against measurement.", "Beside the open 4f shell of trivalent Ce, Eu or Yb, the gap in r²SCAN usually opens at the 4f levels, and was 4 to 8 times too narrow in our tests on five oxides."], "caution": "Some of these results are doubtful; see the notes after them.", "values": {"magnetic_order": "ferromagnetic", "kind_of_order_is_decided_in_this_method": false, "net_moment_μB_per_formula_unit": 6.0, "magnetisation_T": 0.3, "site_moments_μB": {"Ag": -0.06, "Eu": 6.02}, "list_of_orders": [{"order": "parallel spins", "energy_meV_per_magnetic_atom": 0}, {"order": "spins opposed in all of the Eu–Eu pairs at 5.72 Å, none at 6.16 Å and none at 7.24 Å", "energy_meV_per_magnetic_atom": 0.2}, {"order": "spins opposed in half of the Eu–Eu pairs at 5.72 Å, half at 6.16 Å and none at 7.24 Å", "energy_meV_per_magnetic_atom": 0.5}, {"order": "spins opposed in none of the Eu–Eu pairs at 5.72 Å, half at 6.16 Å and all at 7.24 Å", "energy_meV_per_magnetic_atom": 0.5}]}, "structure": {"cell": {"a": 7.245, "b": 13.119, "c": 12.327, "beta": 126.63}, "sites": [["Ag", "4e", 0.0667, 0.2233, 0.0652], ["Eu", "4e", 0.4908, 0.2173, 0.9772], ["P", "4e", 0.0322, 0.5898, 0.7992], ["P", "4e", 0.0476, 0.6273, 0.1962], ["P", "4e", 0.3609, 0.6145, 0.7375], ["P", "4e", 0.5015, 0.6006, 0.2543], ["O", "4e", 0.0856, 0.0216, 0.3655], ["O", "4e", 0.114, 0.2107, 0.3916], ["O", "4e", 0.1241, 0.5801, 0.7095], ["O", "4e", 0.1653, 0.6309, 0.3445], ["O", "4e", 0.1772, 0.662, 0.9143], ["O", "4e", 0.2201, 0.108, 0.794], ["O", "4e", 0.2331, 0.6236, 0.1653], ["O", "4e", 0.3041, 0.6441, 0.6039], ["O", "4e", 0.387, 0.1062, 0.0974], ["O", "4e", 0.3971, 0.1663, 0.2977], ["O", "4e", 0.482, 0.6899, 0.849], ["O", "4e", 0.49, 0.0133, 0.7063]], "relaxed_in": "r²SCAN", "starting_structure": "a measured one from the Crystallography Open Database"}, "ground_state": {"method": "r²SCAN", "program": "dft", "energy_above_hull_meV_per_atom": 0}, "notes_on_the_results": {"notes": ["By their coarse meshes of k-points, the list's energies can be several meV off.", "The lowest orders that were compared lie within 1 meV per magnetic atom of each other, so in this method the crystal would order only below about 10 K, if at all, unless other pairs of spins couple more strongly.", "Its Eu has a moment of about 6 μB, which marks it as trivalent, or nearly so. The real trivalent ion has no moment in its ground state, since its orbital moment, which is left out here, cancels its spin. r²SCAN also puts its one empty majority-spin 4f level at or just above the Fermi level, which closes any real gap or makes it far too narrow.", "The magnetic order is undecided, since the lowest states are too close to rank with confidence. One of them has opposed spins and no net moment, and the values are for another.", "This is the lowest state found from 17 collinear starts. The list's distances and energies, per Eu, are from rougher runs with fewer k-points, on the structure relaxed from parallel spins. With the full k-points, and relaxed only where that promised a gain, the best other state lies 0.2 meV per Eu higher. The list leaves out further states, from +0.6 up."]}}